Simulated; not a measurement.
{"formula": "V10Si6C", "space_group": "P-31m", "property": "surface energy and work function", "of": {"face": "(0 0 0 1)", "termination": "half a plane of V, with V3Si3 at 1.19 Å beneath it as cut"}, "method": {"name": "r²SCAN on a slab", "program": "dft", "known_error": "In our r²SCAN tests on four faces of Fe and Ni, work functions were 0.25 to 1.0 eV too low, and Fe's mean surface energy matched measurement; other magnets' are untested."}, "notes": ["The slab was started in the crystal's magnetic order, and no other was tried at the face.", "The surface stress is rough: in our test on one face of a metal, it went from 0.8 to 1.9 N/m with the mesh and the thickness.", "The cut leaves half of one plane on each side, and a face that ends in a whole plane can have very different values.", "The cut breaks 32.1 V–V (2.40 to 3.03 Å) and 27.5 V–Si (2.46 to 2.65 Å) bonds per nm², for the two new faces together.", "The slab is bare and stoichiometric. A learned potential (PET-OMat) chose its cut and starting positions, from which r²SCAN relaxed it. A reconstruction may have been missed, and no other thickness was tried."], "caution": "The crystal's structure or ground state is in some doubt; see the notes after the results.", "structure": {"cell": {"a": 7.1, "c": 4.791}, "sites": [["V", "2c", "1/3", "2/3", 0], ["V", "2d", "1/3", "2/3", 0.5], ["V", "6k", 0.2377, 0, 0.2456], ["Si", "6k", 0.4016, 0, 0.7428], ["C", "1a", 0, 0, 0]], "relaxed_in": "r²SCAN", "starting_structure": "a guess, made by putting other elements into another crystal's structure, and relaxing or resizing it with learned potentials", "slab": {"atoms": 51, "thickness_A": 14.4, "surface_cell": {"a": 7.1, "b": 7.1, "gamma": 120.0}}}, "values": {"surface_energy_J_per_m2": 2.35, "work_function_eV": 3.68, "tensile_surface_stress_averaged_over_directions_N_per_m": 2.3, "outer_atoms_move_out_from_slab_middle_A": {"V": -0.04}}, "ground_state": {"method": "r²SCAN", "program": "dft", "energy_above_hull_meV_per_atom": 0, "magnetic_order": "ferromagnetic", "kind_of_order_is_decided_in_this_method": false}, "notes_on_the_results": {"notes": ["Another cut of this face gives 2.3 J/m², as the mean of its two sides.", "The remaining notes are on the crystal's structure and ground state.", "The magnetic order is undecided, since the lowest states are too close to rank with confidence. DFT often gives a metal weak moments that the real one lacks, so this one's may not be real."]}, "run_times": {"this_property": ["The learned potential PET-OMat, first guess at the structure, which DFT may not use (17 atoms): 9 s on 4 vCPUs (Intel Xeon).", "The learned potential PET-OMat, screening and relaxations of candidate slabs, 4 runs: from 29 s (at most 96 atoms, 1 face) to 1.9 min (at most 96 atoms, 11 faces) on 16 vCPUs, summing to 4.2 min.", "r²SCAN relaxation in a fixed cell, 4 runs (spin-polarised, cell with vacuum): from 89 s (51 atoms, 36 k-points, 5 steps) to 4.6 min (51 atoms, 30 k-points, 6 steps) on 16 vCPUs (AMD EPYC), summing to 12 min.", "r²SCAN single point, 10 runs (spin-polarised): from 38 s (17 atoms, 896 k-points) to 3.5 min (51 atoms, 56 k-points, cell with vacuum) on 16 vCPUs, summing to 20 min.", "Together these used 9.5 vCPU-hours.", "These runs were for 4 cuts of its faces together."]}}